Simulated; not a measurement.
{"formula": "SrCu2SiSe4", "space_group": "I222", "property": "Pockels effect", "method": {"name": "r²SCAN perturbation theory for χ⁽²⁾, the Raman tensors, the Born charges and the vibrations at Γ, in a clamped cell at 0 K and at low optical frequency", "program": "The DFT code, with our own scripts for combining those by Veithen, Gonze and Ghosez's formula", "known_error": "The error of these figures isn't known, since our tests against measurement counted no such run."}, "notes": ["Copper's filled 3d levels lie too high in r²SCAN, which often makes the gap far too narrow, so the electrons' response may be several times too large.", "The remaining notes are on the crystal's structure and ground state.", "r²SCAN puts Cu's and Ag's filled d levels too high, so such a compound's gap is typically 0.6 to 1.1 eV too narrow, and can close."], "caution": "Some of these results are doubtful; see the notes after them.", "structure": {"cell": {"a": 6.501, "b": 7.235, "c": 8.02}, "sites": [["Sr", "2a", 0, 0, 0], ["Cu", "4j", 0, 0.5, 0.1636], ["Si", "2c", 0, 0, 0.5], ["Se", "8k", 0.2045, 0.1816, 0.6646]], "relaxed_in": "r²SCAN", "starting_structure": "a calculated one, made by putting other elements into a structure from the Materials Project or the Crystallography Open Database and relaxing it with the learned potential PET-OMat"}, "values": {"largest_r_pm_per_V": null, "largest_n3r_pm_per_V": null, "largest_n3r_over_the_permittivity_along_the_field_pm_per_V": null}, "ground_state": {"method": "r²SCAN", "program": "dft", "energy_above_hull_meV_per_atom": 45, "magnetic_order": "none"}, "notes_on_the_results": {"notes": ["This run failed a check, so its figures are only in these notes, as calculated, and aren't given as values. In r²SCAN the least direct gap is only 0.65 eV, under our limit of 0.7 eV, below which a response of third order depends strongly on the gap, and may not be converged.", "No r is given. A vibration at Γ is imaginary, at 38i cm⁻¹, so in r²SCAN the crystal would distort, unless zero-point motion or heat holds it. The ions' response is given only at a minimum. That vibration's kinetic energy is 93% Cu. Moving the atoms along the vibration at 38i cm⁻¹ would lower the space group to C2.", "The electrons' response keeps r²SCAN's own gap, which is about 0.7 eV on its k-mesh, though a mesh can miss the band edges. Their part of r doesn't rest on the vibrations, and in its own best directions reaches 1.98 pm/V. Their refractive index at low frequency is 2.743 for light polarised along a, 2.582 along b and 2.539 along c.", "The remaining notes are on the crystal's structure and ground state.", "Another structure of this formula, one from our own calculations in space group Ama2, lies 42 meV per atom below the crystal."]}, "run_times": {"this_property": ["r²SCAN DFPT Raman tensors and χ⁽²⁾ with their ground state (8 atoms, 4×4×4 k-mesh, 10×10×10 k-mesh for the density and further k-points of its own for the field's response): 9.0 min on 16 vCPUs (Intel Xeon).", "r²SCAN DFPT Γ-point phonons, permittivity and Born charges with their ground state (8 atoms, 6×6×6 k-mesh, 9×9×9 k-mesh for the density and further k-points of its own for the field's response): 5.0 min on 16 vCPUs (Intel Xeon).", "r²SCAN DFPT Γ-point phonons with their ground state (8 atoms, 768 k-points): 4.9 min on 16 vCPUs (Intel Xeon).", "Together these used 5.1 vCPU-hours."]}}